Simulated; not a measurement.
{"material": "amorphous BNbO₄ on GaN", "family": "amorphous insulators on GaN and silicon carbide", "design": {"channel": "GaN", "host": "B", "guest": "Nb", "share": 0.5, "nitrogen": 0}, "what": "one periodic stack of amorphous BNbO₄ and GaN(0001), with two interfaces", "formula": "Ga120Nb19B19H18N120O85", "method": "Quenched from the melt with the learned potential PET-MAD, and partly relaxed in r²SCAN with the channel's inner planes held. The barriers use this stack's line-up, HSE06 edges for the channel, and dielectric-dependent PBE0 edges for the vibrating glass. The channel is two mirrored halves, whose backs are capped with hydrogen and face each other across a gap.", "check_against_measurements": {"summary": "Barriers for holes were compared with 18 photoemission values from three groups, mostly of simple oxides on GaN. A change of insulator within one group's values was 0.63 eV off, against 1.03 eV for predicting no change, but among the metal oxides alone it was hardly better than predicting no change. Barriers for electrons failed the same check (1.6 eV off, no better than no change), and oxynitrides, the interface's own dipole and the other properties are unchecked.", "properties": {"barrier for holes": {"bar": "missed, with an error in a change of 0.63 eV, where 0.5 was allowed and predicting no change gives 1.03", "least_change_taken_as_resolved": "0.65 eV"}}, "failed": {"barrier for electrons": "an error in a change of 1.63 eV, against a bar of 0.50 and 1.60 for predicting no change"}}, "known_limit": "Against 12 measured cases on GaN and SiC, ten of this method's conduction edges were within about 0.8 eV, as often high as low. MgO's was about 3 eV too low, and that of an oxide of Al and Ti 1.5 eV too high. So a change in the barrier for electrons between insulators was no better than predicting none.", "caveats": ["By our own rule, a cell is partly crystallised if its cations' strongest Bragg peak is over half a perfect crystal's. Glassy ones have 0.15 to 0.4 of it, and some lie between.", "The hybrid's gaps of these glasses can miss those of real films by about 2 eV either way. Silica's is 9.9 eV against a measured 8.9 (Afanas'ev and Stesmans, 2000), and MgO's barriers on GaN are 2.3 eV for holes and 0.1 for electrons, against a measured 1.2 and 2.8 (Supardan and colleagues, 2019)."], "quench_ps": 13.8, "partly_crystallised": false, "strongest_bragg_peak_of_the_cations": 0.217, "barriers_ev": {"electrons": 0.864, "holes": 1.998}, "r2scan_gap_at_one_k_point_ev": 1.973, "largest_force_left_ev_angstrom": 0.182, "structure_from_learned_potential": {"lattice_angstrom": [[9.567, 5.524, 0.0], [-9.567, 5.524, 0.0], [0.0, 0.0, 47.002]], "sites_fractional": [["Ga", 0.9985, 0.4984, 0.5957], ["Ga", 0.1654, 0.831, 0.5962], ["Ga", 0.9997, 0.9943, 0.5949], ["Ga", 0.1625, 0.3293, 0.5962], ["Ga", 0.3332, 0.6626, 0.5948], ["Ga", 0.332, 0.1685, 0.5968], ["Ga", 0.5019, 0.5014, 0.5968], ["Ga", 0.6675, 0.8334, 0.5943], ["Ga", 0.4953, 0.9954, 0.5974], ["Ga", 0.6661, 0.3302, 0.5975], ["Ga", 0.8326, 0.668, 0.5958], ["Ga", 0.8302, 0.159, 0.5974], ["N", 0.1661, 0.6643, 0.5824], ["N", 0.3311, 0.0007, 0.5839], ["N", 0.1642, 0.1638, 0.5827], ["N", 0.3318, 0.4945, 0.5832], ["N", 0.4981, 0.8314, 0.5827], ["N", 0.5012, 0.3337, 0.5838], ["N", 0.6663, 0.6656, 0.582], ["N", 0.8354, 0.9989, 0.582], ["N", 0.664, 0.162, 0.5841], ["N", 0.8311, 0.499, 0.584], ["N", 0.0008, 0.8282, 0.5818], ["N", 0.9948, 0.3292, 0.5838], ["Ga", 0.1665, 0.6666, 0.5413], ["Ga", 0.333, 0.0003, 0.542], ["Ga", 0.1665, 0.1662, 0.5415], ["Ga", 0.3334, 0.499, 0.5415], ["Ga", 0.4998, 0.8335, 0.5413], ["Ga", 0.5004, 0.3336, 0.5421], ["Ga", 0.6667, 0.6663, 0.5411], ["Ga", 0.834, 0.0004, 0.5411], ["Ga", 0.6663, 0.1659, 0.5422], ["Ga", 0.8327, 0.4999, 0.5419], ["Ga", 0.0002, 0.8325, 0.541], ["Ga", 0.9991, 0.3323, 0.5419], ["N", 0.0, 0.5, 0.5281], ["N", 0.1667, 0.8333, 0.5281], ["N", 0.0, 0.0, 0.5281], ["N", 0.1667, 0.3333, 0.5281], ["N", 0.3333, 0.6667, 0.5281], ["N", 0.3333, 0.1667, 0.5281], ["N", 0.5, 0.5, 0.5281], ["N", 0.6667, 0.8333, 0.5281], ["N", 0.5, 0.0, 0.5281], ["N", 0.6667, 0.3333, 0.5281], ["N", 0.8333, 0.6667, 0.5281], ["N", 0.8333, 0.1667, 0.5281], ["Ga", 0.0, 0.5, 0.4864], ["Ga", 0.1667, 0.8333, 0.4864], ["Ga", 0.0, 0.0, 0.4864], ["Ga", 0.1667, 0.3333, 0.4864], ["Ga", 0.3333, 0.6667, 0.4864], ["Ga", 0.3333, 0.1667, 0.4864], ["Ga", 0.5, 0.5, 0.4864], ["Ga", 0.6667, 0.8333, 0.4864], ["Ga", 0.5, 0.0, 0.4864], ["Ga", 0.6667, 0.3333, 0.4864], ["Ga", 0.8333, 0.6667, 0.4864], ["Ga", 0.8333, 0.1667, 0.4864], ["N", 0.1667, 0.6667, 0.4728], ["N", 0.3333, 1.0, 0.4728], ["N", 0.1667, 0.1667, 0.4728], ["N", 0.3333, 0.5, 0.4728], ["N", 0.5, 0.8333, 0.4728], ["N", 0.5, 0.3333, 0.4728], ["N", 0.6667, 0.6667, 0.4728], ["N", 0.8333, 1.0, 0.4728], ["N", 0.6667, 0.1667, 0.4728], ["N", 0.8333, 0.5, 0.4728], ["N", 0.0, 0.8333, 0.4728], ["N", 1.0, 0.3333, 0.4728], ["Ga", 0.1667, 0.6667, 0.4312], ["Ga", 0.3333, 1.0, 0.4312], ["Ga", 0.1667, 0.1667, 0.4312], ["Ga", 0.3333, 0.5, 0.4312], ["Ga", 0.5, 0.8333, 0.4312], ["Ga", 0.5, 0.3333, 0.4312], ["Ga", 0.6667, 0.6667, 0.4312], ["Ga", 0.8333, 1.0, 0.4312], ["Ga", 0.6667, 0.1667, 0.4312], ["Ga", 0.8333, 0.5, 0.4312], ["Ga", 0.0, 0.8333, 0.4312], ["Ga", 1.0, 0.3333, 0.4312], ["N", 0.0, 0.5, 0.4176], ["N", 0.1667, 0.8333, 0.4176], ["N", 0.0, 0.0, 0.4176], ["N", 0.1667, 0.3333, 0.4176], ["N", 0.3333, 0.6667, 0.4176], ["N", 0.3333, 0.1667, 0.4176], ["N", 0.5, 0.5, 0.4176], ["N", 0.6667, 0.8333, 0.4176], ["N", 0.5, 0.0, 0.4176], ["N", 0.6667, 0.3333, 0.4176], ["N", 0.8333, 0.6667, 0.4176], ["N", 0.8333, 0.1667, 0.4176], ["Ga", 0.0, 0.5, 0.3759], ["Ga", 0.1667, 0.8333, 0.3759], ["Ga", 0.0, 0.0, 0.3759], ["Ga", 0.1667, 0.3333, 0.3759], ["Ga", 0.3333, 0.6667, 0.3759], ["Ga", 0.3333, 0.1667, 0.3759], ["Ga", 0.5, 0.5, 0.3759], ["Ga", 0.6667, 0.8333, 0.3759], ["Ga", 0.5, 0.0, 0.3759], ["Ga", 0.6667, 0.3333, 0.3759], ["Ga", 0.8333, 0.6667, 0.3759], ["Ga", 0.8333, 0.1667, 0.3759], ["N", 0.1667, 0.6667, 0.3623], ["N", 0.3333, 1.0, 0.3623], ["N", 0.1667, 0.1667, 0.3623], ["N", 0.3333, 0.5, 0.3623], ["N", 0.5, 0.8333, 0.3623], ["N", 0.5, 0.3333, 0.3623], ["N", 0.6667, 0.6667, 0.3623], ["N", 0.8333, 1.0, 0.3623], ["N", 0.6667, 0.1667, 0.3623], ["N", 0.8333, 0.5, 0.3623], ["N", 0.0, 0.8333, 0.3623], ["N", 1.0, 0.3333, 0.3623], ["H", 0.3333, 1.0, 0.3406], ["H", 0.1667, 0.1667, 0.3406], ["H", 0.3333, 0.5, 0.3406], ["H", 0.5, 0.8333, 0.3406], ["H", 0.6667, 0.6667, 0.3406], ["H", 0.6667, 0.1667, 0.3406], ["H", 0.8333, 0.5, 0.3406], ["H", 0.0, 0.8333, 0.3406], ["H", 1.0, 0.3333, 0.3406], ["Ga", 0.0003, 0.4964, 0.0006], ["Ga", 0.1646, 0.8345, 0.9988], ["Ga", 0.9969, 0.0002, 0.0004], ["Ga", 0.1664, 0.3355, 0.9979], ["Ga", 0.3313, 0.6669, 0.0002], ["Ga", 0.3332, 0.1713, 0.9998], ["Ga", 0.5028, 0.5043, 0.9968], ["Ga", 0.6687, 0.8322, 0.0041], ["Ga", 0.4967, 0.994, 0.9987], ["Ga", 0.6642, 0.332, 0.001], ["Ga", 0.833, 0.6638, 0.0001], ["Ga", 0.829, 0.1645, 0.0026], ["N", 0.1645, 0.6673, 0.0132], ["N", 0.3323, 0.0019, 0.0123], ["N", 0.1645, 0.1685, 0.0131], ["N", 0.3344, 0.5013, 0.0125], ["N", 0.4983, 0.8306, 0.0146], ["N", 0.5004, 0.3379, 0.0133], ["N", 0.6673, 0.6613, 0.0146], ["N", 0.8337, 0.0011, 0.0155], ["N", 0.6585, 0.1624, 0.014], ["N", 0.8348, 0.4974, 0.0143], ["N", 0.9981, 0.8331, 0.0133], ["N", 0.0003, 0.3312, 0.0138], ["Ga", 0.1664, 0.667, 0.0549], ["Ga", 0.3335, 0.0006, 0.0543], ["Ga", 0.1665, 0.1675, 0.0546], ["Ga", 0.3342, 0.5, 0.0543], ["Ga", 0.4993, 0.8331, 0.0556], ["Ga", 0.5002, 0.3348, 0.0547], ["Ga", 0.6663, 0.6642, 0.0554], ["Ga", 0.8342, 0.0003, 0.0562], ["Ga", 0.6647, 0.1658, 0.0553], ["Ga", 0.8337, 0.4997, 0.0553], ["Ga", 0.9997, 0.8332, 0.0548], ["Ga", 0.0011, 0.3334, 0.0552], ["N", 0.0, 0.5, 0.0689], ["N", 0.1667, 0.8333, 0.0689], ["N", 0.0, 0.0, 0.0689], ["N", 0.1667, 0.3333, 0.0689], ["N", 0.3333, 0.6667, 0.0689], ["N", 0.3333, 0.1667, 0.0689], ["N", 0.5, 0.5, 0.0689], ["N", 0.6667, 0.8333, 0.0689], ["N", 0.5, 0.0, 0.0689], ["N", 0.6667, 0.3333, 0.0689], ["N", 0.8333, 0.6667, 0.0689], ["N", 0.8333, 0.1667, 0.0689], ["Ga", 0.0, 0.5, 0.1105], ["Ga", 0.1667, 0.8333, 0.1105], ["Ga", 0.0, 0.0, 0.1105], ["Ga", 0.1667, 0.3333, 0.1105], ["Ga", 0.3333, 0.6667, 0.1105], ["Ga", 0.3333, 0.1667, 0.1105], ["Ga", 0.5, 0.5, 0.1105], ["Ga", 0.6667, 0.8333, 0.1105], ["Ga", 0.5, 0.0, 0.1105], ["Ga", 0.6667, 0.3333, 0.1105], ["Ga", 0.8333, 0.6667, 0.1105], ["Ga", 0.8333, 0.1667, 0.1105], ["N", 0.1667, 0.6667, 0.1241], ["N", 0.3333, 1.0, 0.1241], ["N", 0.1667, 0.1667, 0.1241], ["N", 0.3333, 0.5, 0.1241], ["N", 0.5, 0.8333, 0.1241], ["N", 0.5, 0.3333, 0.1241], ["N", 0.6667, 0.6667, 0.1241], ["N", 0.8333, 1.0, 0.1241], ["N", 0.6667, 0.1667, 0.1241], ["N", 0.8333, 0.5, 0.1241], ["N", 0.0, 0.8333, 0.1241], ["N", 1.0, 0.3333, 0.1241], ["Ga", 0.1667, 0.6667, 0.1658], ["Ga", 0.3333, 1.0, 0.1658], ["Ga", 0.1667, 0.1667, 0.1658], ["Ga", 0.3333, 0.5, 0.1658], ["Ga", 0.5, 0.8333, 0.1658], ["Ga", 0.5, 0.3333, 0.1658], ["Ga", 0.6667, 0.6667, 0.1658], ["Ga", 0.8333, 1.0, 0.1658], ["Ga", 0.6667, 0.1667, 0.1658], ["Ga", 0.8333, 0.5, 0.1658], ["Ga", 0.0, 0.8333, 0.1658], ["Ga", 1.0, 0.3333, 0.1658], ["N", 0.0, 0.5, 0.1794], ["N", 0.1667, 0.8333, 0.1794], ["N", 0.0, 0.0, 0.1794], ["N", 0.1667, 0.3333, 0.1794], ["N", 0.3333, 0.6667, 0.1794], ["N", 0.3333, 0.1667, 0.1794], ["N", 0.5, 0.5, 0.1794], ["N", 0.6667, 0.8333, 0.1794], ["N", 0.5, 0.0, 0.1794], ["N", 0.6667, 0.3333, 0.1794], ["N", 0.8333, 0.6667, 0.1794], ["N", 0.8333, 0.1667, 0.1794], ["Ga", 0.0, 0.5, 0.221], ["Ga", 0.1667, 0.8333, 0.221], ["Ga", 0.0, 0.0, 0.221], ["Ga", 0.1667, 0.3333, 0.221], ["Ga", 0.3333, 0.6667, 0.221], ["Ga", 0.3333, 0.1667, 0.221], ["Ga", 0.5, 0.5, 0.221], ["Ga", 0.6667, 0.8333, 0.221], ["Ga", 0.5, 0.0, 0.221], ["Ga", 0.6667, 0.3333, 0.221], ["Ga", 0.8333, 0.6667, 0.221], ["Ga", 0.8333, 0.1667, 0.221], ["N", 0.1667, 0.6667, 0.2346], ["N", 0.3333, 1.0, 0.2346], ["N", 0.1667, 0.1667, 0.2346], ["N", 0.3333, 0.5, 0.2346], ["N", 0.5, 0.8333, 0.2346], ["N", 0.5, 0.3333, 0.2346], ["N", 0.6667, 0.6667, 0.2346], ["N", 0.8333, 1.0, 0.2346], ["N", 0.6667, 0.1667, 0.2346], ["N", 0.8333, 0.5, 0.2346], ["N", 0.0, 0.8333, 0.2346], ["N", 1.0, 0.3333, 0.2346], ["H", 0.3333, 1.0, 0.2563], ["H", 0.1667, 0.1667, 0.2563], ["H", 0.3333, 0.5, 0.2563], ["H", 0.5, 0.8333, 0.2563], ["H", 0.6667, 0.6667, 0.2563], ["H", 0.6667, 0.1667, 0.2563], ["H", 0.8333, 0.5, 0.2563], ["H", 0.0, 0.8333, 0.2563], ["H", 1.0, 0.3333, 0.2563], ["Nb", 0.6468, 0.6766, 0.6619], ["O", 0.6053, 0.5452, 0.6936], ["O", 0.1567, 0.1735, 0.9173], ["O", 0.2, 0.6686, 0.7465], ["Nb", 0.2304, 0.2496, 0.6614], ["O", 0.3845, 0.8202, 0.8602], ["O", 0.6032, 0.0335, 0.6763], ["O", 0.7766, 0.8815, 0.8481], ["O", 0.0573, 0.6649, 0.9249], ["O", 0.0439, 0.8597, 0.9173], ["O", 0.9796, 0.3079, 0.8508], ["B", 0.476, 0.2086, 0.6845], ["O", 0.8688, 0.0767, 0.6942], ["O", 0.711, 0.6523, 0.8102], ["Nb", 0.1781, 0.527, 0.9281], ["O", 0.3721, 0.0028, 0.7992], ["B", 0.9905, 0.0853, 0.7033], ["O", 0.6592, 0.3185, 0.6361], ["B", 0.9697, 0.4745, 0.6623], ["O", 0.1581, 0.8513, 0.9604], ["O", 0.3929, 0.5913, 0.7244], ["O", 0.762, 0.3279, 0.8058], ["O", 0.2666, 0.6766, 0.9002], ["B", 0.5484, 0.0111, 0.7376], ["O", 0.0192, 0.5184, 0.6349], ["B", 0.5212, 0.4701, 0.8881], ["O", 0.8116, 0.1151, 0.6359], ["O", 0.5846, 0.78, 0.6805], ["O", 0.7969, 0.1467, 0.9652], ["O", 0.3089, 0.4846, 0.9153], ["Nb", 0.21, 0.6948, 0.656], ["O", 0.299, 0.4162, 0.6847], ["B", 0.0777, 0.0106, 0.7448], ["O", 0.0718, 0.5552, 0.6816], ["O", 0.1874, 0.3756, 0.959], ["Nb", 0.3617, 0.7383, 0.7251], ["O", 0.8302, 0.1467, 0.7802], ["O", 0.416, 0.0782, 0.6729], ["O", 0.7144, 0.0208, 0.8206], ["Nb", 0.7612, 0.2635, 0.7667], ["O", 0.8419, 0.8432, 0.6717], ["O", 0.8426, 0.3759, 0.6705], ["O", 0.0913, 0.1074, 0.6832], ["B", 0.0899, 0.7946, 0.9366], ["O", 0.0455, 0.5016, 0.805], ["O", 0.9719, 0.0134, 0.8792], ["Nb", 0.839, 0.4821, 0.9424], ["O", 0.9918, 0.8824, 0.7555], ["O", 0.9439, 0.5752, 0.8517], ["O", 0.3226, 0.2009, 0.6352], ["B", 0.904, 0.8419, 0.6461], ["O", 0.7686, 0.3119, 0.8679], ["B", 0.4118, 0.7753, 0.8359], ["O", 0.683, 0.3557, 0.962], ["O", 0.5233, 0.461, 0.8577], ["Nb", 0.3103, 0.3205, 0.9336], ["O", 0.9896, 0.0054, 0.9614], ["Nb", 0.3845, 0.1185, 0.769], ["Nb", 0.7365, 0.9842, 0.6649], ["B", 0.7067, 0.3288, 0.6628], ["O", 0.7905, 0.8395, 0.9178], ["O", 0.3122, 0.644, 0.6341], ["O", 0.0378, 0.4075, 0.9043], ["O", 0.6885, 0.6782, 0.7482], ["Nb", 0.6106, 0.7092, 0.9339], ["O", 0.3207, 0.689, 0.9601], ["Nb", 0.8136, 0.7595, 0.7739], ["O", 0.5381, 0.8806, 0.7377], ["O", 0.7429, 0.0555, 0.8699], ["O", 0.679, 0.8393, 0.6331], ["O", 0.5278, 0.5452, 0.6353], ["B", 0.3926, 0.3708, 0.7797], ["O", 0.5052, 0.7974, 0.9271], ["B", 0.4348, 0.8163, 0.9497], ["O", 0.3911, 0.2592, 0.6938], ["Nb", 0.5436, 0.5786, 0.8275], ["O", 0.3418, 0.2261, 0.9626], ["O", 0.4097, 0.382, 0.7505], ["O", 0.6169, 0.2941, 0.6856], ["O", 0.5739, 0.2523, 0.7654], ["O", 0.2197, 0.0719, 0.7474], ["B", 0.7808, 0.0248, 0.7953], ["O", 0.831, 0.7037, 0.6353], ["B", 0.4917, 0.0228, 0.661], ["O", 0.3233, 0.7842, 0.6892], ["O", 0.3487, 0.2457, 0.7918], ["B", 0.2986, 0.8591, 0.8016], ["O", 0.998, 0.9587, 0.6331], ["O", 0.674, 0.1288, 0.7364], ["O", 0.508, 0.5324, 0.9571], ["B", 0.7427, 0.9844, 0.8465], ["O", 0.892, 0.7762, 0.8673], ["Nb", 0.0443, 0.6049, 0.7753], ["O", 0.1668, 0.7876, 0.8742], ["O", 0.8461, 0.6355, 0.9613], ["B", 0.8202, 0.1787, 0.9384], ["B", 0.2729, 0.761, 0.8791], ["O", 0.7888, 0.2666, 0.9227], ["O", 0.1597, 0.8046, 0.6358], ["Nb", 0.8903, 0.4014, 0.8358], ["Nb", 0.9736, 0.6862, 0.8855], ["O", 0.4587, 0.9576, 0.6355], ["O", 0.4221, 0.0064, 0.7398], ["O", 0.5904, 0.5996, 0.8989], ["O", 0.4263, 0.4857, 0.7962], ["O", 0.7959, 0.918, 0.7859], ["O", 0.4758, 0.9416, 0.961], ["O", 0.9124, 0.4202, 0.7527], ["O", 0.684, 0.8093, 0.9669], ["O", 0.146, 0.3072, 0.6353], ["O", 0.3704, 0.7931, 0.8097], ["O", 0.4856, 0.7047, 0.8362], ["Nb", 0.973, 0.9974, 0.9226], ["Nb", 0.4365, 0.4479, 0.7123], ["O", 0.8169, 0.53, 0.9044], ["O", 0.447, 0.3532, 0.9038], ["O", 0.0171, 0.0778, 0.731], ["O", 0.8945, 0.6307, 0.7773], ["Nb", 0.8671, 0.2339, 0.8857], ["B", 0.8814, 0.8951, 0.8661], ["O", 0.9975, 0.4758, 0.9605], ["O", 0.8822, 0.1246, 0.9203], ["O", 0.1659, 0.7869, 0.7926]]}, "structure_after_r2scan": {"lattice_angstrom": [[9.567, 5.524, 0.0], [-9.567, 5.524, 0.0], [0.0, 0.0, 47.002]], "sites_fractional": [["Ga", 0.0004, 0.5018, 0.5963], ["Ga", 0.1664, 0.8341, 0.596], ["Ga", 0.0007, 0.9977, 0.595], ["Ga", 0.163, 0.3314, 0.5963], ["Ga", 0.3343, 0.6657, 0.5952], ["Ga", 0.3332, 0.1718, 0.597], ["Ga", 0.5035, 0.5044, 0.5976], ["Ga", 0.6688, 0.8369, 0.5944], ["Ga", 0.4971, 0.9996, 0.5978], ["Ga", 0.6683, 0.3332, 0.5975], ["Ga", 0.8338, 0.6711, 0.5959], ["Ga", 0.831, 0.1625, 0.5973], ["N", 0.1674, 0.6671, 0.5825], ["N", 0.3326, 0.0037, 0.5839], ["N", 0.1653, 0.1666, 0.5826], ["N", 0.3331, 0.4975, 0.5836], ["N", 0.4993, 0.835, 0.583], ["N", 0.5032, 0.3372, 0.584], ["N", 0.6672, 0.6685, 0.5822], ["N", 0.8366, 0.0022, 0.5819], ["N", 0.6649, 0.1648, 0.5839], ["N", 0.8334, 0.5026, 0.5841], ["N", 0.0014, 0.8313, 0.5818], ["N", 0.996, 0.3326, 0.5839], ["Ga", 0.1667, 0.6669, 0.5414], ["Ga", 0.3334, 0.0009, 0.5421], ["Ga", 0.1667, 0.1667, 0.5415], ["Ga", 0.3336, 0.4994, 0.5418], ["Ga", 0.4999, 0.8341, 0.5415], ["Ga", 0.5006, 0.3342, 0.5422], ["Ga", 0.6666, 0.6665, 0.5412], ["Ga", 0.8341, 0.0008, 0.5411], ["Ga", 0.6663, 0.1661, 0.5422], ["Ga", 0.8332, 0.5004, 0.542], ["Ga", 0.0002, 0.8328, 0.541], ["Ga", 0.9991, 0.3329, 0.542], ["N", 0.0, 0.5, 0.5281], ["N", 0.1667, 0.8333, 0.5281], ["N", 0.0, 0.0, 0.5281], ["N", 0.1667, 0.3333, 0.5281], ["N", 0.3333, 0.6667, 0.5281], ["N", 0.3333, 0.1667, 0.5281], ["N", 0.5, 0.5, 0.5281], ["N", 0.6667, 0.8333, 0.5281], ["N", 0.5, 0.0, 0.5281], ["N", 0.6667, 0.3333, 0.5281], ["N", 0.8333, 0.6667, 0.5281], ["N", 0.8333, 0.1667, 0.5281], ["Ga", 0.0, 0.5, 0.4864], ["Ga", 0.1667, 0.8333, 0.4864], ["Ga", 0.0, 0.0, 0.4864], ["Ga", 0.1667, 0.3333, 0.4864], ["Ga", 0.3333, 0.6667, 0.4864], ["Ga", 0.3333, 0.1667, 0.4864], ["Ga", 0.5, 0.5, 0.4864], ["Ga", 0.6667, 0.8333, 0.4864], ["Ga", 0.5, 0.0, 0.4864], ["Ga", 0.6667, 0.3333, 0.4864], ["Ga", 0.8333, 0.6667, 0.4864], ["Ga", 0.8333, 0.1667, 0.4864], ["N", 0.1667, 0.6667, 0.4728], ["N", 0.3333, 1.0, 0.4728], ["N", 0.1667, 0.1667, 0.4728], ["N", 0.3333, 0.5, 0.4728], ["N", 0.5, 0.8333, 0.4728], ["N", 0.5, 0.3333, 0.4728], ["N", 0.6667, 0.6667, 0.4728], ["N", 0.8333, 1.0, 0.4728], ["N", 0.6667, 0.1667, 0.4728], ["N", 0.8333, 0.5, 0.4728], ["N", 0.0, 0.8333, 0.4728], ["N", 1.0, 0.3333, 0.4728], ["Ga", 0.1667, 0.6667, 0.4312], ["Ga", 0.3333, 1.0, 0.4312], ["Ga", 0.1667, 0.1667, 0.4312], ["Ga", 0.3333, 0.5, 0.4312], ["Ga", 0.5, 0.8333, 0.4312], ["Ga", 0.5, 0.3333, 0.4312], ["Ga", 0.6667, 0.6667, 0.4312], ["Ga", 0.8333, 1.0, 0.4312], ["Ga", 0.6667, 0.1667, 0.4312], ["Ga", 0.8333, 0.5, 0.4312], ["Ga", 0.0, 0.8333, 0.4312], ["Ga", 1.0, 0.3333, 0.4312], ["N", 0.0, 0.5, 0.4176], ["N", 0.1667, 0.8333, 0.4176], ["N", 0.0, 0.0, 0.4176], ["N", 0.1667, 0.3333, 0.4176], ["N", 0.3333, 0.6667, 0.4176], ["N", 0.3333, 0.1667, 0.4176], ["N", 0.5, 0.5, 0.4176], ["N", 0.6667, 0.8333, 0.4176], ["N", 0.5, 0.0, 0.4176], ["N", 0.6667, 0.3333, 0.4176], ["N", 0.8333, 0.6667, 0.4176], ["N", 0.8333, 0.1667, 0.4176], ["Ga", 0.0, 0.5, 0.3759], ["Ga", 0.1667, 0.8333, 0.3759], ["Ga", 0.0, 0.0, 0.3759], ["Ga", 0.1667, 0.3333, 0.3759], ["Ga", 0.3333, 0.6667, 0.3759], ["Ga", 0.3333, 0.1667, 0.3759], ["Ga", 0.5, 0.5, 0.3759], ["Ga", 0.6667, 0.8333, 0.3759], ["Ga", 0.5, 0.0, 0.3759], ["Ga", 0.6667, 0.3333, 0.3759], ["Ga", 0.8333, 0.6667, 0.3759], ["Ga", 0.8333, 0.1667, 0.3759], ["N", 0.1667, 0.6667, 0.3623], ["N", 0.3333, 1.0, 0.3623], ["N", 0.1667, 0.1667, 0.3623], ["N", 0.3333, 0.5, 0.3623], ["N", 0.5, 0.8333, 0.3623], ["N", 0.5, 0.3333, 0.3623], ["N", 0.6667, 0.6667, 0.3623], ["N", 0.8333, 1.0, 0.3623], ["N", 0.6667, 0.1667, 0.3623], ["N", 0.8333, 0.5, 0.3623], ["N", 0.0, 0.8333, 0.3623], ["N", 1.0, 0.3333, 0.3623], ["H", 0.3333, 1.0, 0.3406], ["H", 0.1667, 0.1667, 0.3406], ["H", 0.3333, 0.5, 0.3406], ["H", 0.5, 0.8333, 0.3406], ["H", 0.6667, 0.6667, 0.3406], ["H", 0.6667, 0.1667, 0.3406], ["H", 0.8333, 0.5, 0.3406], ["H", 0.0, 0.8333, 0.3406], ["H", 1.0, 0.3333, 0.3406], ["Ga", 0.0008, 0.4974, 0.0008], ["Ga", 0.1644, 0.8344, 0.9989], ["Ga", 0.9983, 0.0004, 0.9994], ["Ga", 0.1689, 0.3369, 0.9989], ["Ga", 0.3349, 0.6683, 0.0012], ["Ga", 0.3344, 0.1697, 0.0002], ["Ga", 0.5024, 0.5031, 0.9985], ["Ga", 0.6696, 0.8309, 0.0041], ["Ga", 0.4973, 0.9943, 0.9993], ["Ga", 0.6658, 0.3329, 0.001], ["Ga", 0.8321, 0.6635, 0.0002], ["Ga", 0.83, 0.1644, 0.0019], ["N", 0.1666, 0.6682, 0.0131], ["N", 0.3323, 0.0007, 0.0126], ["N", 0.166, 0.1686, 0.0129], ["N", 0.3355, 0.5019, 0.0135], ["N", 0.5016, 0.832, 0.0149], ["N", 0.5011, 0.3365, 0.0137], ["N", 0.6672, 0.6604, 0.015], ["N", 0.8351, 0.0009, 0.0149], ["N", 0.6607, 0.1632, 0.0138], ["N", 0.8357, 0.4986, 0.0144], ["N", 0.9978, 0.8332, 0.0131], ["N", 0.0009, 0.3314, 0.0137], ["Ga", 0.1665, 0.6673, 0.055], ["Ga", 0.3333, 0.0003, 0.0545], ["Ga", 0.1664, 0.1672, 0.0546], ["Ga", 0.3341, 0.5001, 0.0549], ["Ga", 0.4999, 0.8334, 0.0558], ["Ga", 0.5003, 0.3344, 0.055], ["Ga", 0.6665, 0.6644, 0.0557], ["Ga", 0.8345, 0.0005, 0.0558], ["Ga", 0.6651, 0.166, 0.0551], ["Ga", 0.8337, 0.5001, 0.0554], ["Ga", 0.9995, 0.8333, 0.0547], ["Ga", 0.0008, 0.3333, 0.0552], ["N", 0.0, 0.5, 0.0689], ["N", 0.1667, 0.8333, 0.0689], ["N", 0.0, 0.0, 0.0689], ["N", 0.1667, 0.3333, 0.0689], ["N", 0.3333, 0.6667, 0.0689], ["N", 0.3333, 0.1667, 0.0689], ["N", 0.5, 0.5, 0.0689], ["N", 0.6667, 0.8333, 0.0689], ["N", 0.5, 0.0, 0.0689], ["N", 0.6667, 0.3333, 0.0689], ["N", 0.8333, 0.6667, 0.0689], ["N", 0.8333, 0.1667, 0.0689], ["Ga", 0.0, 0.5, 0.1105], ["Ga", 0.1667, 0.8333, 0.1105], ["Ga", 0.0, 0.0, 0.1105], ["Ga", 0.1667, 0.3333, 0.1105], ["Ga", 0.3333, 0.6667, 0.1105], ["Ga", 0.3333, 0.1667, 0.1105], ["Ga", 0.5, 0.5, 0.1105], ["Ga", 0.6667, 0.8333, 0.1105], ["Ga", 0.5, 0.0, 0.1105], ["Ga", 0.6667, 0.3333, 0.1105], ["Ga", 0.8333, 0.6667, 0.1105], ["Ga", 0.8333, 0.1667, 0.1105], ["N", 0.1667, 0.6667, 0.1241], ["N", 0.3333, 1.0, 0.1241], ["N", 0.1667, 0.1667, 0.1241], ["N", 0.3333, 0.5, 0.1241], ["N", 0.5, 0.8333, 0.1241], ["N", 0.5, 0.3333, 0.1241], ["N", 0.6667, 0.6667, 0.1241], ["N", 0.8333, 1.0, 0.1241], ["N", 0.6667, 0.1667, 0.1241], ["N", 0.8333, 0.5, 0.1241], ["N", 0.0, 0.8333, 0.1241], ["N", 1.0, 0.3333, 0.1241], ["Ga", 0.1667, 0.6667, 0.1658], ["Ga", 0.3333, 1.0, 0.1658], ["Ga", 0.1667, 0.1667, 0.1658], ["Ga", 0.3333, 0.5, 0.1658], ["Ga", 0.5, 0.8333, 0.1658], ["Ga", 0.5, 0.3333, 0.1658], ["Ga", 0.6667, 0.6667, 0.1658], ["Ga", 0.8333, 1.0, 0.1658], ["Ga", 0.6667, 0.1667, 0.1658], ["Ga", 0.8333, 0.5, 0.1658], ["Ga", 0.0, 0.8333, 0.1658], ["Ga", 1.0, 0.3333, 0.1658], ["N", 0.0, 0.5, 0.1794], ["N", 0.1667, 0.8333, 0.1794], ["N", 0.0, 0.0, 0.1794], ["N", 0.1667, 0.3333, 0.1794], ["N", 0.3333, 0.6667, 0.1794], ["N", 0.3333, 0.1667, 0.1794], ["N", 0.5, 0.5, 0.1794], ["N", 0.6667, 0.8333, 0.1794], ["N", 0.5, 0.0, 0.1794], ["N", 0.6667, 0.3333, 0.1794], ["N", 0.8333, 0.6667, 0.1794], ["N", 0.8333, 0.1667, 0.1794], ["Ga", 0.0, 0.5, 0.221], ["Ga", 0.1667, 0.8333, 0.221], ["Ga", 0.0, 0.0, 0.221], ["Ga", 0.1667, 0.3333, 0.221], ["Ga", 0.3333, 0.6667, 0.221], ["Ga", 0.3333, 0.1667, 0.221], ["Ga", 0.5, 0.5, 0.221], ["Ga", 0.6667, 0.8333, 0.221], ["Ga", 0.5, 0.0, 0.221], ["Ga", 0.6667, 0.3333, 0.221], ["Ga", 0.8333, 0.6667, 0.221], ["Ga", 0.8333, 0.1667, 0.221], ["N", 0.1667, 0.6667, 0.2346], ["N", 0.3333, 1.0, 0.2346], ["N", 0.1667, 0.1667, 0.2346], ["N", 0.3333, 0.5, 0.2346], ["N", 0.5, 0.8333, 0.2346], ["N", 0.5, 0.3333, 0.2346], ["N", 0.6667, 0.6667, 0.2346], ["N", 0.8333, 1.0, 0.2346], ["N", 0.6667, 0.1667, 0.2346], ["N", 0.8333, 0.5, 0.2346], ["N", 0.0, 0.8333, 0.2346], ["N", 1.0, 0.3333, 0.2346], ["H", 0.3333, 1.0, 0.2563], ["H", 0.1667, 0.1667, 0.2563], ["H", 0.3333, 0.5, 0.2563], ["H", 0.5, 0.8333, 0.2563], ["H", 0.6667, 0.6667, 0.2563], ["H", 0.6667, 0.1667, 0.2563], ["H", 0.8333, 0.5, 0.2563], ["H", 0.0, 0.8333, 0.2563], ["H", 1.0, 0.3333, 0.2563], ["Nb", 0.6501, 0.6864, 0.662], ["O", 0.5989, 0.5648, 0.6953], ["O", 0.1849, 0.1963, 0.9186], ["O", 0.2116, 0.6946, 0.748], ["Nb", 0.2329, 0.2567, 0.6614], ["O", 0.3766, 0.758, 0.8675], ["O", 0.6104, 0.0482, 0.6774], ["O", 0.8264, 0.9215, 0.8436], ["O", 0.0368, 0.6699, 0.9253], ["O", 0.0555, 0.8758, 0.9159], ["O", 0.9911, 0.3369, 0.8518], ["B", 0.4865, 0.2344, 0.6833], ["O", 0.8755, 0.0795, 0.6933], ["O", 0.7265, 0.6761, 0.8103], ["Nb", 0.1919, 0.5198, 0.9311], ["O", 0.3725, 0.0073, 0.7947], ["B", 0.9896, 0.0703, 0.7019], ["O", 0.6732, 0.3244, 0.6358], ["B", 0.98, 0.4873, 0.6629], ["O", 0.1545, 0.8533, 0.9606], ["O", 0.3931, 0.6168, 0.7226], ["O", 0.745, 0.3344, 0.8032], ["O", 0.2638, 0.6953, 0.9111], ["B", 0.5665, 0.0181, 0.7365], ["O", 0.0276, 0.5286, 0.6353], ["B", 0.5474, 0.4815, 0.8889], ["O", 0.8129, 0.1238, 0.6359], ["O", 0.5873, 0.7929, 0.6794], ["O", 0.8023, 0.1443, 0.9643], ["O", 0.3189, 0.4858, 0.9141], ["Nb", 0.2175, 0.7108, 0.6561], ["O", 0.2834, 0.4218, 0.6849], ["B", 0.0969, 0.013, 0.7434], ["O", 0.0822, 0.571, 0.6819], ["O", 0.1971, 0.381, 0.96], ["Nb", 0.3693, 0.7713, 0.7253], ["O", 0.8603, 0.1903, 0.7775], ["O", 0.429, 0.1013, 0.6733], ["O", 0.7733, 0.081, 0.8206], ["Nb", 0.7693, 0.2889, 0.7648], ["O", 0.8456, 0.8469, 0.6721], ["O", 0.8529, 0.3901, 0.6716], ["O", 0.0993, 0.1115, 0.6833], ["B", 0.0864, 0.8036, 0.9365], ["O", 0.0323, 0.4864, 0.8037], ["O", 0.0058, 0.0313, 0.8785], ["Nb", 0.8408, 0.4864, 0.942], ["O", 0.0504, 0.9207, 0.7652], ["O", 0.9223, 0.57, 0.8498], ["O", 0.3265, 0.2104, 0.635], ["B", 0.9057, 0.847, 0.6462], ["O", 0.7621, 0.3063, 0.867], ["B", 0.4314, 0.7786, 0.8414], ["O", 0.6878, 0.3566, 0.9622], ["O", 0.5524, 0.4753, 0.8588], ["Nb", 0.3582, 0.3486, 0.9366], ["O", 0.0013, 0.0139, 0.9603], ["Nb", 0.3844, 0.1201, 0.7642], ["Nb", 0.7388, 0.9938, 0.6648], ["B", 0.7184, 0.3444, 0.6628], ["O", 0.8043, 0.8748, 0.9153], ["O", 0.3212, 0.66, 0.6346], ["O", 0.049, 0.4242, 0.9049], ["O", 0.7474, 0.7271, 0.7488], ["Nb", 0.6419, 0.7453, 0.9304], ["O", 0.3388, 0.6868, 0.9613], ["Nb", 0.8518, 0.8015, 0.7775], ["O", 0.5617, 0.8908, 0.7362], ["O", 0.7776, 0.0719, 0.8705], ["O", 0.6845, 0.8477, 0.633], ["O", 0.5296, 0.5492, 0.6361], ["B", 0.3882, 0.37, 0.7784], ["O", 0.5189, 0.8145, 0.927], ["B", 0.4413, 0.8194, 0.95], ["O", 0.3998, 0.2845, 0.6918], ["Nb", 0.5595, 0.5826, 0.8272], ["O", 0.3511, 0.2203, 0.9624], ["O", 0.4048, 0.4032, 0.7498], ["O", 0.6272, 0.3217, 0.6847], ["O", 0.5654, 0.2589, 0.7598], ["O", 0.2373, 0.0867, 0.7372], ["B", 0.8226, 0.0741, 0.7939], ["O", 0.8326, 0.7088, 0.6353], ["B", 0.5018, 0.042, 0.6617], ["O", 0.3276, 0.8083, 0.6888], ["O", 0.3316, 0.2358, 0.7864], ["B", 0.3292, 0.8777, 0.8063], ["O", 0.9982, 0.965, 0.6332], ["O", 0.6841, 0.142, 0.7362], ["O", 0.4966, 0.5122, 0.9585], ["B", 0.7911, 0.0231, 0.8449], ["O", 0.904, 0.7895, 0.8669], ["Nb", 0.0607, 0.6211, 0.7782], ["O", 0.1591, 0.7517, 0.8735], ["O", 0.8368, 0.6336, 0.9612], ["B", 0.8344, 0.189, 0.9382], ["B", 0.2654, 0.7352, 0.884], ["O", 0.7982, 0.2753, 0.923], ["O", 0.1621, 0.8153, 0.6356], ["Nb", 0.8758, 0.4008, 0.8346], ["Nb", 0.9704, 0.6864, 0.8857], ["O", 0.4676, 0.9746, 0.6364], ["O", 0.4301, 0.9959, 0.7377], ["O", 0.6076, 0.6107, 0.9002], ["O", 0.4353, 0.4751, 0.7982], ["O", 0.8313, 0.9625, 0.7852], ["O", 0.4719, 0.9412, 0.9618], ["O", 0.912, 0.4509, 0.7516], ["O", 0.6886, 0.8001, 0.9671], ["O", 0.1445, 0.3098, 0.6353], ["O", 0.4281, 0.8623, 0.8208], ["O", 0.5077, 0.7125, 0.8357], ["Nb", 0.0143, 0.0361, 0.9213], ["Nb", 0.4247, 0.4657, 0.7118], ["O", 0.8127, 0.5269, 0.9029], ["O", 0.4781, 0.3646, 0.9052], ["O", 0.9981, 0.0294, 0.7285], ["O", 0.9262, 0.6655, 0.783], ["Nb", 0.8837, 0.2559, 0.8859], ["B", 0.9139, 0.9181, 0.8642], ["O", 0.9981, 0.4817, 0.9609], ["O", 0.9114, 0.1516, 0.9201], ["O", 0.2002, 0.7706, 0.8012]]}, "definitions": "The barrier for holes is the channel's valence edge less the insulator's, and that for electrons is the insulator's conduction edge less the channel's. By our own rule, the glass's valence edge passes over one filled level for every 20 anions, which in oxides usually puts it 0.2 to 0.7 eV under the highest, and with nitrogen can put it further. Its conduction edge passes over up to as many empty levels that are spread over fewer than ten atoms.", "run_times": ["r²SCAN and HSE06 on the channel's crystal (4 atoms): 11 s on 16 vCPUs (Intel Xeon).", "melt, quench and vibrations of the glass with PET-MAD, 6 runs (108 atoms): 1,906 to 2,306 s each on 4 vCPUs (AMD EPYC).", "r²SCAN relaxation of the glass in the DFT code, 6 runs (108 atoms): 277 to 721 s each on 16 vCPUs (AMD EPYC, Intel Xeon).", "levels of the glass in the DFT code, once with HSE06 and twice with dielectric-dependent PBE0, 6 runs (108 atoms): 418 to 646 s each on 16 vCPUs (AMD EPYC, Intel Xeon).", "melt and quench of the insulator on the channel with PET-MAD, 10 runs (291 atoms): 758 to 3,425 s each on 16 vCPUs (AMD EPYC, Intel Xeon).", "r²SCAN relaxation of the stack in the DFT code, 10 runs (381 atoms): 578 to 895 s each on 16 vCPUs (Intel Xeon)."]}